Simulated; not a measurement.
{"formula": "PtHI", "space_group": "Ama2", "property": "band gap", "method": {"name": "HSE06, without phonons or spin–orbit coupling, but for the values that name the coupling", "program": "dft", "known_error": "In our tests on nine compounds of Pd, Pt or Ir without moments, none an oxide, fluoride or chloride, HSE06 missed the measured gap by 0.3 eV on average, either way."}, "notes": ["HSE06's band edges were sought on its k-mesh, at points where the ground state's bands lie at or near their edges, and where its own levels pointed to a narrower gap. So a place that symmetry doesn't fix is usually taken from those bands, and is only rough.", "The change that spin–orbit coupling makes to the gap is from HSE06 made self-consistent with it.", "Coordinates of k are in the reciprocal axes of the conventional cell."], "values": {"band_gap_eV": 2.12, "gap_type": "indirect", "valence_top_at": "near k = (0, 0.5, 0)", "conduction_bottom_at": "near k = (0.4, 0.02, 0.46)", "least_direct_gap_eV": 2.33, "least_direct_gap_at": "near k = (0, 0.83, 0)", "band_gap_with_spin_orbit_eV": 1.72, "least_direct_gap_with_spin_orbit_eV": 2.05}, "structure": {"cell": {"a": 3.914, "b": 15.918, "c": 4.11}, "sites": [["Pt", "4b", 0.25, 0.0578, 0], ["H", "4a", 0, 0, 0.2522], ["I", "4b", 0.25, 0.3405, 0.3353]], "relaxed_in": "r²SCAN+rVV10", "starting_structure": "a calculated one from the Open Quantum Materials Database"}, "ground_state": {"method": "r²SCAN+rVV10", "program": "dft", "energy_above_hull_meV_per_atom": 13, "band_gap_eV": 1.48, "band_gap_with_spin_orbit_eV": 1.13, "magnetic_order": "none"}, "notes_on_the_results": {"notes": ["The remaining notes are on the crystal's structure and ground state.", "The crystal's relaxation began in space group Pm with 6 atoms in the primitive cell, and ended within 0.03 Å of the higher symmetry of space group Ama2."]}, "run_times": {"this_property": ["HSE06 single point with band energies, 2 runs (6 atoms): 9 s (32 k-points, bands at 5 k-points) and 17 s (150 k-points, bands at 13 k-points) on 16 vCPUs (AMD EPYC).", "HSE06+SOC single point with band energies (6 atoms, 32 k-points, bands at 5 k-points): 58 s on 16 vCPUs (Intel Xeon).", "Together these used 22 vCPU-minutes."]}}